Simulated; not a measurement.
{"formula": "ScF3", "space_group": "Pm-3m", "property": "point defect", "of": {"defect": "F vacancy"}, "method": {"name": "r²SCAN supercell at one k-point, searched from several starting structures in PBEsol, corrected for its size, and set against HSE06's band edges", "program": "VASP 6.6.1, with our DFT code for the band edges and the permittivity, and pydefect 0.10.1 for the correction", "known_error": "Seven anion vacancies' levels were 0.6 eV from measured ones on average; formation energies were 0.5 eV off for Schottky and Frenkel pairs, nearly all in halides, and a like calculation of neutral oxygen vacancies was 0.8 eV off."}, "notes": ["Charges from +1 to −1 were calculated, in a supercell of 48 atoms whose images lie 9.9 Å apart. There, at one mean-value k-point, away from Γ, VASP relaxed eight defect structures with PBEsol, and then, with r²SCAN, the best at each charge that the defect held. A relaxation stops, often at its first step in the second functional, once it is predicted to gain under 4 meV more in the first or 8 meV in the second, and that gain is counted. One that runs out of steps may have up to 50 meV left. The size correction (after Kumagai and Oba) uses a static permittivity of 7.4.", "The remaining notes are on the crystal's structure and ground state.", "The gap of a halide in r²SCAN is typically 25 to 35% too narrow, by our tests."], "structure": {"cell": {"a": 4.03}, "sites": [["Sc", "1a", 0, 0, 0], ["F", "3d", 0.5, 0, 0]], "relaxed_in": "r²SCAN", "starting_structure": "a calculated one from the Materials Project"}, "values": {"host_band_gap_eV": 8.8, "stable_charges": [1, 0, -1], "transition_levels": [{"charges": "+1/0", "above_valence_band_eV": 6.99, "below_conduction_band_eV": 1.81}, {"charges": "0/-1", "above_valence_band_eV": 8.22, "below_conduction_band_eV": 0.58}], "formation_energy_with_fermi_level_at_valence_band_top_eV": {"+1": -5.84, "0": 1.15, "-1": 9.37}, "formation_energy_with_fermi_level_in_mid_gap_eV": -1.45, "growth_for_these_energies": {"favours_the_defect": "most", "chemical_potentials_from_elements_at_0_K_eV": {"F": -5.67}, "in_equilibrium_with": ["elemental Sc"]}, "opposite_growth": {"chemical_potentials_from_elements_at_0_K_eV": {"F": -1.09}, "in_equilibrium_with": ["F₂ gas at 1000 K and 1 bar"], "adds_to_formation_energy_eV": 4.58}, "unpaired_electrons": {"+1": 0, "0": 1, "-1": 0}, "capture_of_a_carrier": {"charge_before": 0, "captures": "hole", "zero_phonon_line_eV": 6.99, "relaxation_energy_eV": 1.92, "mean_phonon_energy_meV": 52, "huang_rhys_factor": 36.8, "classical_barrier_to_nonradiative_capture_eV": 3.34, "emission_peak_if_radiative_eV": 5.07, "emission_width_at_300_K_eV": 0.85}}, "ground_state": {"method": "r²SCAN", "program": "our DFT code", "energy_above_hull_meV_per_atom": 0, "magnetic_order": "none"}, "notes_on_the_results": {"notes": ["Aligned by the mean electrostatic potential, HSE06's valence-band top lies 1.04 eV below r²SCAN's, and its conduction-band bottom 0.73 eV above r²SCAN's, whose gap is 7.03 eV with the supercell's settings. Unless it is said below, a deep level stays put while those edges move, so its depth changes by that edge's shift.", "At a charge of +1, its 2 nearest Sc (at first 2.02 Å away) move about 0.15 Å outwards. At a charge of 0, with one unpaired electron and 92% of the atoms' spin on two Sc, its 2 nearest Sc (at first 2.02 Å away) move about 0.1 Å inwards. At a charge of −1, its 2 nearest Sc (at first 2.02 Å away) move about 0.3 Å inwards.", "At a charge of 0 the defect can capture a hole from the valence-band top, which frees 6.99 eV. The atoms then move, by 2.9 amu^½ Å in mass-weighted distance, and give 1.92 eV to phonons, so the emission peaks at 5.07 eV. Of that relaxation, 0.75 eV is the correction for the cell's size, mostly for the ions' polarisation beyond it. The motion and its forces are only those within the cell. By the forces that set off that motion, the phonons' mean energy is 52 meV, and so the Huang–Rhys factor is 37. That makes the band 0.75 eV wide at half its height in the cold, and 0.85 eV at 300 K. The two states' parabolas cross 3.3 eV up, which is the classical barrier to capture without light. Any error in HSE06's gap passes into these energies. Stiff modes rule the phonons' mean energy, so the Huang–Rhys factor is a lower bound. The hole is taken from its band's edge, though by this method it first traps itself in this crystal, by 1.77 eV, which would lower the zero-phonon line by as much. In our tests in GaN, this method's emission peaks were 0.15 to 0.9 eV too low.", "F₂ is taken as no richer than at 1000 K and 1 bar, and all else is at 0 K. With the Fermi level less than 5.84 eV above the valence-band top its energy is below zero, so it would form until it had pushed the Fermi level back.", "The level (0/−1) lies inside r²SCAN's own conduction band, and would leave the gap if it moved with that edge to HSE06's. By this method, the last electron at a charge of −1 is bound hardly more deeply, if at all, than one that traps itself in the perfect crystal, which gains 0.89 eV with its self-interaction avoided. So it may belong or pass to the host, and that charge may not be stable. HSE06 often makes so wide a gap too narrow, by a few tenths of an eV or, in the widest, by over 2 eV, so levels may lie further from one edge or both than is given, and one just inside the true gap may be missed. The edges' error also passes into the formation energies of charged states, and of those with a shallow or localised carrier.", "The remaining notes are on the crystal's structure and ground state.", "The crystal's relaxation began in space group R32 with 4 atoms in the primitive cell, and ended within 0.03 Å of the higher symmetry of space group Pm-3m."]}, "run_times": {"this_property": ["Our DFT code, r²SCAN single point (4 atoms, 128 k-points): 5 s on 4 vCPUs (AMD EPYC).", "Our DFT code, HSE06 single point with band energies (4 atoms, 5×5×5 k-mesh, bands at 1 k-point): 17 s on 16 vCPUs (AMD EPYC).", "Our DFT code, r²SCAN single point with band energies (4 atoms, 7×7×7 k-mesh, bands at 4 k-points): 3 s on 4 vCPUs (AMD EPYC).", "Our DFT code, r²SCAN DFPT Γ-point phonons, permittivity and Born charges with their ground state (4 atoms, 128 k-points, further k-points of its own for the field's response): 9 s on 4 vCPUs (AMD EPYC).", "pydefect, finite-size charge corrections, 9 runs: 2 s each on 4 vCPUs, summing to 18 s.", "Its runs, timed or not, include those on the perfect crystal, and any on an element, but not those behind its hull of competing phases."]}}